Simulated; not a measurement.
{"material": "amorphous As₃₉Te₃₄S₂₇", "family": "infrared chalcogenide glasses", "design": {"base": "As", "second": "S", "second_percent": 27, "third": "Te", "third_percent": 34, "fourth": null, "fourth_percent": 0}, "nominal_atomic_percent": {"As": 39.0, "S": 27.0, "Te": 34.0}, "method": "One cell of this glass, which learned potentials quenched from the melt and DFT then relaxed. One cell's values scatter about the glass's. The melts were cooled under a load, which was chosen to bring six trial glasses near their measured densities. So fast a quench leaves more disorder than a real glass has, and the composition may really crystallise or unmix. VASP then calculated the cells in r²SCAN+rVV10 at one k-point, without spin. A cell counts as relaxed if no force is over 0.15 eV/Å. A learned potential proposes how the ions follow a strain or a field, and directions in which it slides are pinned. That can leave one cell's modulus a fifth too high. The moduli are Voigt's averages, an upper bound. Neighbours are counted within 0.4 Å of the sum of their covalent radii but not across four-membered rings, and their means are over the atoms. The mean bond length averages each kind of bond's median. The formation energy is from the elements' crystals and molecules, whose runs had their own cutoff and k-meshes, with no correction. The electrons' responses are plain r²SCAN's. The spectrum is of independent electrons on a finer mesh, with the empty bands raised by HSE06's shift. Tauc's line is fitted where α is 100,000 to 400,000 per cm. The index is at 1550 nm, from that spectrum alone. The index leaves out the defects' absorption, below the Tauc gap or under 0.25 eV in r²SCAN. A nearly gapless cell's index can be a fifth from the others'.", "check_against_measurements": {"summary": "Against measurements on chalcogenide films and glasses, this method's mean error, and its root-mean-square error in a change, were: density 3% low and 4% (32 cases, and 1 with no value); Young's modulus 14% low and 20% (32 cases); index 7% high and 11% (18 cases); dielectric constant κ 4% high and 24% (8 cases, and 2 with no value); Tauc gap 22% low and 29% (27 cases). Over amorphous materials of all sorts, they were 1% high and 2% for 50 bond lengths, and 1% high and 13% for 53 coordination numbers. Between like materials the Tauc gap did no better than predicting no change. There were too few cases to judge dielectric constant κ. No formation energy or thermal conductivity was compared.", "properties": {"density": {"bar": "met", "least_change_taken_as_resolved": "10%"}, "Young's modulus": {"bar": "missed, with an error in a change of 20%, against a bar of 13% and 44% for predicting no change", "least_change_taken_as_resolved": "22%"}, "refractive index": {"bar": "missed, with an error in a change of 11%, against a bar of 3.5% and 22% for predicting no change", "least_change_taken_as_resolved": "13%"}, "mean bond length": {"bar": "missed, with an error in a change of 2.7% among films, against a bar of 2% and 22% for predicting no change", "least_change_taken_as_resolved": "4%"}, "mean coordination number": {"bar": "missed, with an error in a change of 13% (15% among films), against a bar of 10% and 69% for predicting no change", "least_change_taken_as_resolved": "17%"}}, "failed": {"Tauc gap, between like materials": "an error in a change of 29%, against a bar of 9% and 24% for predicting no change"}}, "atoms_in_the_cell": {"As": 38, "S": 26, "Te": 33}, "density_g_per_cm3": 4.606, "youngs_modulus_gpa": 22.176, "mean_coordination": 2.454, "mean_bond_length_angstrom": 2.513, "formation_energy_ev_per_atom": 0.029, "refractive_index": 3.641, "tauc_gap_ev": 0.98, "bulk_modulus_gpa": 17.895, "shear_modulus_gpa": 8.572, "electronic_dielectric_constant": 11.946, "hse06_gap_between_levels_at_gamma_ev": 1.17, "failures": [], "structure_from_the_learned_potential": {"cubic_cell_side_angstrom": 14.132, "positions_angstrom": {"As": [[8.068, 13.363, 4.621], [10.843, 7.683, 2.829], [4.93, 8.961, 9.761], [9.472, 7.594, 12.315], [1.299, 7.095, 9.778], [3.154, 12.902, 11.003], [2.38, 8.303, 7.85], [11.366, 10.219, 7.557], [13.249, 0.453, 11.927], [1.31, 8.931, 1.344], [2.704, 0.344, 12.897], [12.632, 0.932, 8.431], [1.742, 2.935, 4.742], [8.476, 3.982, 13.383], [9.1, 11.91, 1.37], [3.456, 4.403, 6.01], [5.518, 1.439, 5.634], [3.07, 7.609, 12.699], [7.859, 6.919, 9.141], [8.239, 13.879, 12.374], [3.341, 7.099, 4.129], [13.213, 1.095, 4.444], [5.018, 13.679, 7.184], [0.674, 13.059, 13.16], [6.986, 12.806, 10.513], [7.253, 4.084, 3.099], [13.023, 7.5, 9.649], [8.335, 10.787, 10.105], [1.764, 0.06, 8.616], [2.599, 1.934, 1.789], [6.664, 10.229, 8.352], [13.532, 3.756, 10.693], [12.268, 8.468, 0.169], [6.662, 4.114, 7.91], [11.818, 0.759, 1.096], [5.934, 0.962, 0.844], [8.034, 7.186, 4.6], [1.821, 3.966, 13.275]], "S": [[9.005, 5.225, 3.949], [4.63, 2.856, 1.286], [1.695, 3.958, 2.766], [9.552, 13.562, 2.938], [4.734, 5.314, 4.374], [14.118, 9.648, 13.739], [6.277, 0.339, 3.786], [13.571, 1.484, 14.001], [1.515, 11.525, 11.658], [6.648, 3.953, 10.053], [1.964, 6.132, 5.664], [3.068, 10.067, 9.122], [7.868, 8.544, 7.532], [0.498, 1.553, 7.447], [10.937, 9.316, 12.636], [9.906, 7.29, 10.103], [0.66, 1.895, 11.03], [14.085, 5.003, 12.46], [11.553, 9.665, 1.983], [2.806, 1.103, 3.895], [7.333, 12.593, 0.23], [4.362, 7.23, 8.183], [13.36, 13.209, 9.309], [13.124, 13.863, 2.684], [8.579, 5.416, 7.632], [9.99, 8.35, 4.81]], "Te": [[11.32, 0.106, 6.122], [12.365, 4.244, 1.876], [4.536, 8.991, 5.586], [13.28, 6.765, 3.428], [5.19, 11.396, 11.815], [3.719, 9.435, 0.344], [10.492, 2.75, 12.145], [6.255, 1.522, 12.415], [12.549, 11.579, 5.634], [11.356, 2.944, 4.147], [4.136, 1.478, 8.734], [0.094, 9.081, 5.015], [3.729, 13.343, 0.86], [7.188, 8.854, 12.587], [1.355, 4.629, 8.919], [13.276, 10.127, 9.392], [7.567, 8.142, 2.126], [6.338, 5.827, 1.289], [7.759, 1.813, 6.981], [7.333, 10.867, 4.158], [4.526, 11.054, 3.73], [12.415, 7.028, 7.111], [5.3, 6.361, 11.941], [13.28, 4.432, 7.045], [9.414, 1.218, 10.152], [8.547, 2.475, 1.411], [1.254, 10.906, 3.136], [9.72, 12.124, 8.245], [10.511, 5.54, 0.074], [2.623, 12.764, 6.552], [3.643, 4.082, 11.356], [11.212, 12.676, 13.912], [2.51, 6.024, 0.568]]}}, "structure_relaxed_by_dft": {"cubic_cell_side_angstrom": 14.169, "positions_angstrom": {"As": [[8.021, 13.256, 4.587], [10.908, 7.605, 2.864], [4.991, 9.009, 9.821], [9.544, 7.556, 12.332], [1.325, 7.133, 9.853], [3.2, 12.971, 10.986], [2.399, 8.341, 7.888], [11.363, 10.27, 7.65], [13.249, 0.459, 11.964], [1.322, 8.929, 1.421], [2.706, 0.361, 12.896], [12.53, 0.786, 8.448], [1.765, 2.892, 4.881], [8.422, 4.063, 13.539], [9.157, 11.917, 1.371], [3.451, 4.426, 6.16], [5.44, 1.445, 5.511], [3.118, 7.592, 12.689], [7.947, 6.931, 9.12], [8.157, 13.937, 12.592], [3.486, 7.044, 4.161], [13.308, 1.104, 4.534], [4.952, 13.847, 7.217], [0.68, 13.099, 13.156], [7.043, 12.864, 10.603], [7.305, 3.968, 3.163], [13.064, 7.503, 9.73], [8.438, 10.851, 10.187], [1.667, 0.174, 8.64], [2.519, 1.941, 1.862], [6.742, 10.274, 8.443], [13.573, 3.732, 10.667], [12.338, 8.436, 0.19], [6.874, 4.111, 7.813], [11.862, 0.703, 1.203], [5.806, 1.006, 0.907], [8.032, 7.177, 4.512], [1.752, 3.93, 13.287]], "S": [[9.02, 5.166, 4.006], [4.554, 2.892, 1.323], [1.652, 3.933, 2.913], [9.578, 13.54, 2.942], [4.842, 5.241, 4.531], [0.013, 9.641, 13.814], [6.249, 0.235, 3.757], [13.414, 1.575, 13.969], [1.549, 11.584, 11.689], [7.154, 3.381, 9.947], [1.999, 6.171, 5.655], [3.109, 10.103, 9.179], [7.863, 8.554, 7.541], [0.257, 1.754, 7.6], [11.041, 9.257, 12.658], [9.941, 7.468, 10.079], [0.66, 1.894, 11.109], [14.107, 5.021, 12.427], [11.536, 9.609, 1.987], [2.798, 1.061, 3.929], [7.365, 12.636, 0.15], [4.391, 7.29, 8.183], [13.601, 13.145, 9.061], [13.398, 14.022, 2.699], [8.756, 5.404, 7.637], [9.997, 8.285, 4.825]], "Te": [[11.319, 0.054, 6.101], [12.541, 4.289, 1.972], [4.542, 9.023, 5.616], [13.375, 6.787, 3.522], [5.203, 11.408, 11.794], [3.757, 9.361, 0.435], [10.398, 3.338, 11.91], [6.142, 1.514, 12.516], [12.549, 11.512, 5.602], [11.393, 2.885, 4.114], [4.053, 1.701, 8.612], [0.103, 9.117, 5.148], [3.678, 13.409, 0.877], [7.261, 8.804, 12.623], [1.321, 4.681, 8.919], [13.264, 10.152, 9.491], [7.688, 8.006, 1.961], [6.27, 5.714, 1.388], [7.822, 1.996, 6.566], [7.326, 10.83, 3.805], [4.463, 10.975, 3.617], [12.472, 7.178, 7.185], [5.375, 6.318, 12.073], [13.264, 4.54, 7.069], [9.049, 1.848, 9.953], [8.612, 2.426, 1.417], [1.268, 10.937, 3.198], [9.824, 12.283, 8.391], [10.572, 5.517, 0.197], [2.541, 12.909, 6.625], [3.586, 4.106, 11.395], [11.324, 12.647, 14.086], [2.422, 6.029, 0.505]]}}, "run_times": ["melt and quench on a learned NEP in LAMMPS, and an anneal on PET-MAD-S 1.6, 6 runs (97 to 103 atoms): 1,058 to 1,475 s each on 4 vCPUs (AMD EPYC).", "r²SCAN+rVV10 relaxation in VASP, 6 runs (97 to 103 atoms): 877 to 2,778 s each on 16 vCPUs (AMD EPYC).", "r²SCAN response to a field in VASP, 2 runs (97 atoms): 3,555 to 9,078 s each on 16 vCPUs (AMD EPYC).", "r²SCAN+rVV10 force constants in VASP (97 atoms): 652 s on 16 vCPUs (AMD EPYC).", "r²SCAN+rVV10 elastic constants in VASP, 6 runs (97 to 103 atoms): 697 to 2,012 s each on 16 vCPUs (AMD EPYC, Intel Xeon).", "HSE06 levels in VASP, 4 runs (97 to 103 atoms): 262 to 375 s each on 16 vCPUs (AMD EPYC, Intel Xeon).", "r²SCAN optical spectrum in VASP, 4 runs (97 to 103 atoms): 617 to 1,467 s each on 16 vCPUs (AMD EPYC).", "r²SCAN response to a field in VASP, with no result, 2 runs: 89 to 8,103 s each on 16 vCPUs (AMD EPYC, Intel Xeon)."]}